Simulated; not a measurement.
{"formula": "Co2Sb3", "space_group": "R-3c", "property": "magnetic moments under pressure", "method": {"name": "r²SCAN, from cells of slightly less and more volume with the shape and atoms relaxed, at 0 K", "program": "dft", "known_error": "In our tests of r²SCAN on three strongly magnetic metals, the net moment's fall with pressure was within 12% of the measured one in two of them, but three times too small in YFe₂, and in 29 crystals whose d ln m/d ln V was 1 or more, another meta-GGA found no magnetic order in half, and typically differed by a factor of two in the rest."}, "notes": ["The values leave out spin–orbit coupling.", "The remaining notes are on the crystal's structure and ground state.", "r²SCAN puts the magnetic metals Cr, Fe and Co too low in energy beside many of their compounds, so one that has been made can seem unstable, most of all where that element is among its competing phases."], "caution": "The crystal's structure or ground state is in some doubt; see the notes after the results.", "structure": {"cell": {"a": 6.489, "c": 15.726}, "sites": [["Co", "12c", 0, 0, 0.1662], ["Sb", "18e", 0.3395, 0, 0.25]], "relaxed_in": "r²SCAN", "starting_structure": "a calculated one from the Open Quantum Materials Database"}, "values": {"log_moment_slope_with_log_volume": 4.45, "hydrostatic_bulk_modulus_GPa": 111}, "ground_state": {"method": "r²SCAN", "program": "dft", "energy_above_hull_meV_per_atom": 97, "magnetic_order": "ferromagnetic"}, "notes_on_the_results": {"notes": ["With 2% less and more volume (steps of 0.02 in ln V), and the shape and atoms relaxed, in the same magnetic order, the pressure changes by +2.34 and −2.11 GPa, which is a bulk modulus of 111 GPa. Each 1% of volume changes a by 0.32% and c by 0.36%.", "The integral of the spin density's size, which is 0.18 μB per atom, changes by −8.34% when squeezed and by +9.45% when stretched, so d ln m/d ln V is 4.45. The net moment changes by −0.050 and +0.054 μB per formula unit.", "The remaining notes are on the crystal's structure and ground state.", "DFT often gives a metal weak moments that the real one lacks, so this one's may not be real."]}, "run_times": {"this_property": ["r²SCAN relaxation in a fixed cell, 5 runs (10 atoms, 8×8×8 k-mesh, spin-polarised): from 16 s (1 step) to 30 s (3 steps) on 16 vCPUs, summing to 1.9 min."]}}